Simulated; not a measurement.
{"formula": "Sr4Ga2O7", "space_group": "P2_1/c", "property": "spin–orbit splittings at the band edges", "method": {"name": "r²SCAN with spin–orbit coupling", "program": "dft", "known_error": "In our tests on 11 semiconductors with no atom heavier than tellurium, r²SCAN's split-off energies were typically 5% under the measured ones (in Carrier and Wei, arXiv:cond-mat/0403409), while its gaps are usually too narrow, and its spin splittings have had only one test against measurement (Sakano et al., arXiv:1205.3005)."}, "notes": ["The bands, and so the gap, were made self-consistent with spin–orbit coupling, with no atom moved.", "The crystal has an inversion, which with time reversal keeps every level twofold, so no band's spins are split.", "The remaining notes are on the crystal's structure and ground state.", "The gap in r²SCAN is typically 20 to 30% too narrow, by our tests."], "structure": {"cell": {"a": 16.947, "b": 10.21, "c": 7.01, "beta": 97.86}, "sites": [["Sr", "4e", 0.0888, 0.2074, 0.994], ["Sr", "4e", 0.0922, 0.5671, 0.1493], ["Sr", "4e", 0.242, 0.7139, 0.4609], ["Sr", "4e", 0.2523, 0.0475, 0.2935], ["Sr", "4e", 0.407, 0.2333, 0.0445], ["Sr", "4e", 0.4161, 0.6057, 0.148], ["Ga", "4e", 0.0685, 0.57, 0.7072], ["Ga", "4e", 0.268, 0.0629, 0.7991], ["Ga", "4e", 0.4115, 0.5759, 0.6855], ["O", "2a", 0, 0, 0], ["O", "4e", 0.0098, 0.1391, 0.6588], ["O", "4e", 0.1104, 0.0817, 0.3291], ["O", "4e", 0.1415, 0.6987, 0.6935], ["O", "4e", 0.1851, 0.0335, 0.937], ["O", "4e", 0.2523, 0.5616, 0.1076], ["O", "4e", 0.2925, 0.2269, 0.731], ["O", "4e", 0.336, 0.6797, 0.7769], ["O", "4e", 0.3622, 0.5057, 0.4502], ["O", "4e", 0.4254, 0.062, 0.3567], ["O", "4e", 0.4962, 0.681, 0.6708]], "relaxed_in": "r²SCAN", "starting_structure": "a guess, made by putting other elements into another crystal's structure, and relaxing or resizing it with learned potentials"}, "values": {"r²SCAN_gap_without_the_coupling_eV": 3.82, "r²SCAN_gap_with_the_coupling_eV": 3.81, "valence_top_at": "Γ", "conduction_bottom_at": "Γ", "valence_spin_splitting_meV": 0, "valence_spin_splitting_coefficient_α_eV_Å": 0, "conduction_spin_splitting_meV": 0, "conduction_spin_splitting_coefficient_α_eV_Å": 0}, "ground_state": {"method": "r²SCAN", "program": "dft", "energy_above_hull_meV_per_atom": 0, "magnetic_order": "none"}, "notes_on_the_results": {"notes": ["Without the coupling, neither edge is a threefold level that lies clear of the other bands, so no split-off energy is given."]}, "run_times": {"this_property": ["r²SCAN+SOC single point with band energies (78 atoms, 12 k-points, with a search for the band edges over many further k-points): 1.9 min on 16 vCPUs (AMD EPYC)."]}}